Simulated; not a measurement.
{"formula": "HfZr2FeRh2Al3", "space_group": "Amm2", "property": "Bader charges", "method": {"name": "r²SCAN, with Bader's analysis of the density", "program": "our DFT code", "known_error": "In our tests on over 100 crystals, our DFT code's and VASP's mean charges of an element differed by 0.01 e in the median, and by about 0.3 e at most, in perchlorates, where our DFT code's match a calculation with all the electrons."}, "notes": ["Sites are numbered by element in the order of the structure's list, and are given only where an element's atoms differ by 0.05 e or more.", "A range is over the atoms of one site, which the magnetic order or its distortion makes unlike.", "A Bader charge is not an oxidation state: in a salt it's usually smaller, and in an alloy it also counts how the atoms share the space.", "Our own script averages the atoms' charges, and gives any maximum of the density on a bond between two like atoms of a non-metal or metalloid to those atoms.", "Electrons between the atoms, as in an electride, count as an atom's unless the density has a maximum there.", "The values leave out spin–orbit coupling.", "The remaining notes are on the crystal's structure and ground state.", "r²SCAN puts the magnetic metals Cr, Fe and Co too low in energy beside many of their compounds, so one that has been made can seem unstable, most of all where that element is among its competing phases.", "r²SCAN can give a metal moments that are too large, or that the real one lacks, and can choose the wrong order."], "caution": "The crystal's structure or ground state is in some doubt; see the notes after the results.", "structure": {"cell": {"a": 3.396, "b": 12.358, "c": 7.171}, "sites": [["Hf", "2a", 0, 0, 0], ["Zr", "4d", 0, 0.2002, 0.4012], ["Fe", "2a", 0, 0, 0.601], ["Rh", "4e", 0.5, 0.1652, 0.1007], ["Al", "2b", 0.5, 0, 0.3449], ["Al", "4e", 0.5, 0.1271, 0.7299]], "relaxed_in": "r²SCAN", "starting_structure": "a calculated one from the Open Quantum Materials Database"}, "values": {"mean_charges_e": {"Hf": 1.56, "Zr": 1.53, "Fe": -2.69, "Rh": -2.51, "Al": 1.03}, "charges_of_unlike_sites_e": {"Rh": {"from": -2.57, "to": -2.46}, "Al1": {"from": 0.98, "to": 1.14}, "Al2": {"from": 0.94, "to": 1.1}}, "mean_basin_volumes_Å3": {"Hf": 14.1, "Zr": 14.1, "Fe": 24.4, "Rh": 25.7, "Al": 10.8}}, "ground_state": {"method": "r²SCAN", "program": "our DFT code", "energy_above_hull_meV_per_atom": 66, "magnetic_order": "antiferromagnetic"}, "notes_on_the_results": {"notes": ["The remaining notes are on the crystal's structure and ground state.", "In its magnetic order, a distortion shifts atoms by up to 0.09 Å, which is averaged out in the structure that is given."]}, "run_times": {"this_property": ["Our DFT code, r²SCAN single point with Bader charges (36 atoms, 144 k-points, spin-polarised): 3.9 min on 16 vCPUs (AMD EPYC)."]}}